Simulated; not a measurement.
{"series": "Responses to fields and strains: ZrO2 with 2 X on cation sites, 1 anion vacancy and 1 uncompensated anion vacancy, in a cell of 32 formula units, stress-free", "what_changes": "the element X", "about": "These values are gathered from the members' own records, and the series may have further members that aren't given here. A pair of members is compared in the methods that have both. The methods disagree on it if two put it in opposite orders, each by more than any stated margin, and it's otherwise too close to tell if one is within that margin. Signs are counted likewise. A percentage is null where the mean size is within the margin. Agreement between methods doesn't show that they're right.", "quantities": [{"quantity": "the polar phase's mean static permittivity"}, {"quantity": "the polar phase's e33, in C/m²"}, {"quantity": "the polar phase's d33 with its plane clamped, in pm/V"}, {"quantity": "the tetragonal phase's mean static permittivity", "methods_and_checks": ["DFT, for one domain at 0 K, from structures that the learned potential PET-MAD proposed. Each functional has its own relaxations. Against measurements, the static permittivity of stress-free cells in r²SCAN+rVV10 had errors of −31 to +145% (8 values) in HfO2 and its alloys and −11 to +27% (6 values) in ZrO2 and its alloys."], "agreement": {"margin": 0.4, "all methods": {"on_each_pair's_order": {"agree": 6, "disagree": 0}}, "r²SCAN against r²SCAN+rVV10": {"on_each_pair's_order": {"agree": 6, "disagree": 0}, "mean_difference": 4.32, "mean_absolute_difference_as_percent_of_the_mean_size": 10.1}, "PBEsol against r²SCAN+rVV10": {"on_each_pair's_order": {"agree": 6, "disagree": 0}, "mean_difference": 3.55, "mean_absolute_difference_as_percent_of_the_mean_size": 8.3}, "LDA against r²SCAN+rVV10": {"on_each_pair's_order": {"agree": 6, "disagree": 0}, "mean_difference": -4.6, "mean_absolute_difference_as_percent_of_the_mean_size": 10.8}, "HSE06 against r²SCAN+rVV10": {"on_each_pair's_order": {"agree": 6, "disagree": 0}, "mean_difference": 2.55, "mean_absolute_difference_as_percent_of_the_mean_size": 6.0}}}, {"quantity": "the monoclinic phase's mean static permittivity"}]}